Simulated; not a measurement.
{"reaction": "TeEt2 + HF → TeEtF + C2H6", "what": "Exchange of Et in diethyltellurium with HF, in the gas", "ligands": {"Et": "ethyl"}, "about": "Each species is calculated as one uncharged molecule in vacuum, in its lowest form found, whatever its form in a real solid, liquid or vapour. Molecules are chosen to fill series, and some have never been made.", "series": ["Exchange of Et in MEt2 with HF, in the gas", "Exchange of X in TeX2 with HF, in the gas", "Exchange of Et in TeEt2 with a co-reactant, in the gas"], "method": {"program": "The DFT code, in Gaussian basis sets, with all electrons and scalar relativity (X2C).", "structures": "Shapes, conformers and spins were searched with the learned potential OrbMol-v2. The lowest few of each spin were then relaxed in PBE0-D3(BJ), which also gave the harmonic vibrations. That used x2c-TZVPPall on C and H, and the energies' basis on other atoms.", "energies": "Single points on those structures, each with a search for lower electronic states, in x2c-TZVPPall (quadruple zeta from K on) with added diffuse functions, and with no counterpoise correction. Open shells are unrestricted, and so is a singlet where that lowers it. Each species has the spin that is lowest in ωB97M-V, which is the main method. ωB97M(2) is a double hybrid.", "CCSD(T)": "On restricted Hartree–Fock orbitals, in x2c-TZVPPall, plus MP2's change on going to x2c-QZVPPall with added diffuse functions. Hf to Hg instead have cc-pwCVTZ-PP and cc-pwCVQZ-PP, with core potentials. The valence is correlated, with any shells just under it, and the rest is frozen. It isn't extrapolated to a complete basis.", "thermal_terms": "An ideal gas at 1 bar, of rigid rotors with PBE0-D3(BJ)'s unscaled harmonic vibrations. The entropy of modes under about 100 cm⁻¹ is damped by Grimme's formula. Only one conformer counts, so entropies and free energies of floppy molecules are rough. All the methods share these terms, and the spin–orbit shift.", "charges_and_bond_orders": "Intrinsic charges and spin populations come from the DFT code's own form of intrinsic atomic orbitals, and bond orders are Wiberg–Mayer indices in similar orbitals.", "spin_orbit_coupling": "Its shift is that of self-consistent two-component PBE0, in a triple-zeta basis with spin–orbit core potentials on heavy atoms. A light degenerate radical has its first-order lowering instead, and a free F, Cl or Br atom has its hydride's shift plus that lowering (an atom's from the DFT code's built-in PBE atom)."}, "check_against_measurements": "This reaction counts as unchecked, as the check had too few cases like it. On 30 measured exchange enthalpies (nearly all the mean, per ligand, of replacing all of a centre's halides, methyls or hydrides with HF or water), ωB97M-V is off by a mean of 5 kJ/mol (11%), and passes the marks that were set beforehand.", "check_of_the_search": "Of 139 random reactions that were searched again, with 2.5 times the effort and other random starts, 0 of 263 species and 2 of 32 saddles came out over 4 kJ/mol lower. The largest fall in a barrier was 41 kJ/mol (13%). The reaction enthalpies moved by a mean of 0.1 kJ/mol (0.04%). That leaves out 1 whose repeat hadn't ended.", "products_less_reactants": {"enthalpy_at_298_K_kJ_per_mol": {"ωB97M-V": 0.7, "PBE0-D3(BJ)": 10.5, "r²SCAN-D4": -1.6, "ωB97M(2)": 6.0, "CCSD(T)": 17.9}, "agreement": "The 5 values leave its sign open, as at least one is within 4 kJ/mol of zero. They span 20 kJ/mol.", "its_parts_kJ_per_mol": {"ωB97M-V electronic energy": 2.1, "spin–orbit shift": -2.3, "PBE0-D3(BJ) zero-point energy": 3.4, "heating to 298 K": -2.5}, "PBE0-D3(BJ)_entropy_at_298_K_J_per_mol_K": 21, "ωB97M-V_Gibbs_energy_at_1_bar_kJ_per_mol": {"298 K": -6, "500 K": -10, "700 K": -13}, "D3(BJ)_dispersion's_part_of_PBE0's_value_kJ_per_mol": 9.3}, "barrier": {"path": "One step, in the reactant's spin, in which one molecule of the co-reactant binds to the centre, and passes a hydrogen to the leaving ligand's donor atom. No other mechanism was searched, and one may be faster. Any complex of the two reactants isn't calculated here. Where a Lewis acid meets a base such as NH3 or H2O, the barrier from their complex can be higher by 100 kJ/mol or more.", "search": "It's the lowest found in 24 tries with the learned potential OrbMol-v2, refined in PBE0-D3(BJ). Only the potential's own saddle, which lies close by, was followed downhill to both sides.", "check_against_measurements": "This kind of step is unchecked, as the check had no such case. A check on 9 measured activation energies (of β-hydride elimination from alkyls of B, Al and Ga, and of the decay of SiH4, Si2H6 and GeH4) missed its marks, as only 5 gave a saddle in PBE0. With ωB97M-V added for such saddles, 9 of the same cases give one, and ωB97M-V is off by a mean of 10 kJ/mol (6.3%), and most on Si2H6, whose saddle lies under its products. Its changes between like molecules are 83% off, and too few are clear for a verdict.", "from_the_separate_reactants_to_the_saddle_without_tunnelling": {"enthalpy_at_298_K_kJ_per_mol": {"ωB97M-V": 208.5, "PBE0-D3(BJ)": 201.4, "r²SCAN-D4": 186.9, "ωB97M(2)": 217.6, "CCSD(T)": 227.2}, "agreement": "The 5 values agree on its sign. They span 40 kJ/mol, or 19% of ωB97M-V's.", "its_parts_kJ_per_mol": {"ωB97M-V electronic energy": 223.0, "spin–orbit shift": -4.4, "PBE0-D3(BJ) zero-point energy": -5.7, "heating to 298 K": -4.4}, "PBE0-D3(BJ)_entropy_at_298_K_J_per_mol_K": -136, "ωB97M-V_Gibbs_energy_at_1_bar_kJ_per_mol": {"298 K": 249, "500 K": 277, "700 K": 305}, "D3(BJ)_dispersion's_part_of_PBE0's_value_kJ_per_mol": -4.7}, "saddle_in_PBE0-D3(BJ)": {"imaginary_wavenumber_cm⁻¹": 870, "breaking": [{"bond": "F–H", "length_Å": 1.366, "order": 0.2}, {"bond": "Te–C", "length_Å": 2.553, "order": 0.35}], "forming": [{"bond": "C–H", "length_Å": 1.243, "order": 0.54}, {"bond": "Te–F", "length_Å": 2.248, "order": 0.28}], "moving_hydrogen's_intrinsic_charge_e": 0.29, "centre's_intrinsic_charge_e": 0.63, "atoms_Å": "Te 0.000 0.000 0.000; C 0.669 -2.702 1.907; C 0.748 -1.209 2.121; H -0.342 -3.067 2.090; H 1.347 -3.226 2.586; H 0.940 -2.981 0.888; H 1.721 -0.774 1.915; H 0.536 -0.931 3.164; C 3.129 0.401 -0.024; C 2.035 -0.496 -0.559; H 2.931 1.448 -0.256; H 3.229 0.323 1.061; H 4.099 0.134 -0.455; H 1.931 -0.387 -1.647; H 2.224 -1.553 -0.371; F -1.544 -0.062 1.633; H -0.333 -0.641 1.888"}}, "rates": {"method": "Transition-state theory for this one path, with no tunnelling or recrossing, for a free precursor molecule in 100 Pa of the co-reactant. It's capped where the step or its reverse would outrun the collisions of hard spheres 5 Å across. Where the two bind by over about 90 kJ/mol, most of the precursor can be held as their complex, and reacts more slowly than this. It's the forward rate alone, in the high-pressure limit, so a small molecule at a reactor's pressure can be far slower, and a surface far faster. The rates aren't checked against measurements, and an error of 10 kJ/mol changes one 8-fold at 300 °C. The methods share their entropies, whose error can be tenfold too, and isn't in the spread.", "200 °C": {"log10_of_the_rate_per_s": {"ωB97M-V": -20.2, "PBE0-D3(BJ)": -19.4, "r²SCAN-D4": -17.8, "ωB97M(2)": -21.2, "CCSD(T)": -22.2}, "spread_across_methods_in_powers_of_ten": 4.4, "in_ωB97M-V": {"set_by": "the saddle", "ΔH_kJ_per_mol": 208, "log10_of_the_prefactor_of_exp(−ΔH/RT)_per_s": 2.8}}, "300 °C": {"log10_of_the_rate_per_s": {"ωB97M-V": -16.1, "PBE0-D3(BJ)": -15.4, "r²SCAN-D4": -14.1, "ωB97M(2)": -16.9, "CCSD(T)": -17.8}, "spread_across_methods_in_powers_of_ten": 3.7, "in_ωB97M-V": {"set_by": "the saddle", "ΔH_kJ_per_mol": 208, "log10_of_the_prefactor_of_exp(−ΔH/RT)_per_s": 2.9}}, "400 °C": {"log10_of_the_rate_per_s": {"ωB97M-V": -13.2, "PBE0-D3(BJ)": -12.7, "r²SCAN-D4": -11.5, "ωB97M(2)": -13.9, "CCSD(T)": -14.7}, "spread_across_methods_in_powers_of_ten": 3.1, "in_ωB97M-V": {"set_by": "the saddle", "ΔH_kJ_per_mol": 209, "log10_of_the_prefactor_of_exp(−ΔH/RT)_per_s": 3.0}}}, "species": [{"species": "TeEt2", "name": "diethyltellurium", "formula": "C4H10Te", "spin": "singlet", "starts_relaxed": {"by the learned potential": 32, "by DFT, until clearly higher": 3}, "in_PBE0-D3(BJ)": {"bonds_to_the_centre": [{"ligand": "Et", "count": 2, "distances_Å": {"Te–C": 2.149}, "bond_order": 0.97, "relaxed_force_constant_N_per_m": 206, "ligand's_intrinsic_charge_e": -0.12}], "angles_degrees": {"C–Te–C": [96]}, "centre's_charge_e": {"intrinsic": 0.24, "Bader": 0.38}, "dipole_moment_D": 1.59, "highest_filled_level_eV": -5.64, "orbital_gap_eV": 5.2, "zero_point_energy_kJ_per_mol": 343.7, "entropy_at_298_K_J_per_mol_K": 370, "strongest_harmonic_infrared_bands_[cm⁻¹,km/mol]": [[1223, 36], [1235, 20], [3038, 70], [3107, 48], [3144, 29]], "atoms_Å": "Te 0.000 0.000 0.000; C 0.760 -2.599 1.488; C 0.624 -1.112 1.730; H -0.179 -3.032 1.142; H 1.056 -3.114 2.407; H 1.522 -2.815 0.736; H 1.555 -0.668 2.082; H -0.142 -0.894 2.475; C 3.015 -0.188 -0.665; C 1.666 -0.574 -1.232; H 3.084 0.888 -0.504; H 3.204 -0.679 0.292; H 3.818 -0.484 -1.346; H 1.472 -0.075 -2.183; H 1.588 -1.647 -1.406"}}, {"species": "HF", "name": "hydrogen fluoride", "formula": "HF", "smiles": "F", "spin": "singlet"}, {"species": "TeEtF", "name": "ethylfluorotellurium", "formula": "C2H5FTe", "spin": "singlet", "starts_relaxed": {"by the learned potential": 24, "by DFT, until clearly higher": 2}, "in_PBE0-D3(BJ)": {"bonds_to_the_centre": [{"ligand": "Et", "count": 1, "distances_Å": {"Te–C": 2.129}, "bond_order": 0.97, "relaxed_force_constant_N_per_m": 211, "ligand's_intrinsic_charge_e": -0.11}, {"ligand": "F", "count": 1, "distances_Å": {"Te–F": 1.918}, "bond_order": 0.66, "relaxed_force_constant_N_per_m": 362, "ligand's_intrinsic_charge_e": -0.57}], "angles_degrees": {"C–Te–F": [93]}, "centre's_charge_e": {"intrinsic": 0.68, "Bader": 0.84}, "dipole_moment_D": 2.64, "highest_filled_level_eV": -6.14, "orbital_gap_eV": 4.08, "zero_point_energy_kJ_per_mol": 175.8, "entropy_at_298_K_J_per_mol_K": 337, "strongest_harmonic_infrared_bands_[cm⁻¹,km/mol]": [[610, 68], [1230, 22], [3045, 28], [3118, 12], [3146, 12]], "atoms_Å": "Te 0.000 0.000 0.000; C -0.324 -0.477 -3.016; C -0.527 0.601 -1.973; H -0.586 -0.099 -4.008; H 0.716 -0.801 -3.047; H -0.942 -1.351 -2.809; H -1.575 0.903 -1.883; H 0.054 1.499 -2.184; F 1.845 -0.271 -0.452"}}, {"species": "C2H6", "name": "ethane", "formula": "C2H6", "smiles": "CC", "spin": "singlet"}], "run_times": ["search over shapes, conformers and spins, with the learned potential OrbMol-v2, 4 runs (2 to 15 atoms): 10 to 66 s each on 4 vCPUs (AMD EPYC, Intel Xeon).", "PBE0-D3(BJ) relaxations and vibrations, in the DFT code (15 atoms): 143 s on 8 vCPUs (AMD EPYC).", "single points in four functionals, with PBE0's charges and bond orders, in the DFT code, 2 runs (15 to 17 atoms): 73 to 240 s each on 8 vCPUs (AMD EPYC).", "PBE0-D3(BJ) relaxations and vibrations, in the DFT code, 3 runs (2 to 9 atoms): 4 to 167 s each on 4 vCPUs (AMD EPYC).", "single points in four functionals, with PBE0's charges and bond orders, in the DFT code, 3 runs (2 to 9 atoms): 9 to 111 s each on 4 vCPUs (AMD EPYC).", "PBE0 single points without and with spin–orbit coupling, in the DFT code, 5 runs (2 to 17 atoms): 3 to 25 s each on 4 vCPUs (AMD EPYC).", "CCSD(T) in a triple-zeta basis, and MP2 in a quadruple-zeta one, in the DFT code, 2 runs (15 to 17 atoms): 90 to 270 s each on 16 vCPUs (AMD EPYC).", "CCSD(T) in a triple-zeta basis, and MP2 in a quadruple-zeta one, in the DFT code, 2 runs (2 to 8 atoms): 3 to 8 s each on 4 vCPUs (AMD EPYC).", "CCSD(T) in a triple-zeta basis, and MP2 in a quadruple-zeta one, in the DFT code (9 atoms): 31 s on 8 vCPUs (AMD EPYC).", "search for the saddle point, with the learned potential OrbMol-v2 (17 atoms): 296 s on 4 vCPUs (AMD EPYC).", "PBE0-D3(BJ) saddle search and vibrations, in the DFT code (17 atoms): 118 s on 8 vCPUs (AMD EPYC)."]}